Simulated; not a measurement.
{"formula": "CaY3Pt8", "space_group": "P3m1", "property": "Bader charges", "method": {"name": "r²SCAN, with Bader's analysis of the density", "program": "our DFT code", "known_error": "In our tests on over 100 crystals, our DFT code's and VASP's mean charges of an element differed by 0.01 e in the median, and by about 0.3 e at most, in perchlorates, where our DFT code's match a calculation with all the electrons."}, "notes": ["Sites are numbered by element in the order of the structure's list, and are given only where an element's atoms differ by 0.05 e or more.", "A Bader charge is not an oxidation state: in a salt it's usually smaller, and in an alloy it also counts how the atoms share the space.", "Our own script averages the atoms' charges, and gives any maximum of the density on a bond between two like atoms of a non-metal or metalloid to those atoms.", "Electrons between the atoms, as in an electride, count as an atom's unless the density has a maximum there.", "The values leave out spin–orbit coupling."], "values": {"mean_charges_e": {"Ca": 1.38, "Y": 1.78, "Pt": -0.84}, "charges_of_unlike_sites_e": {"Pt1": -0.77, "Pt2": -0.76, "Pt3": -0.85, "Pt4": -0.87}, "mean_basin_volumes_Å3": {"Ca": 12.5, "Y": 14.8, "Pt": 21.0}}, "structure": {"cell": {"a": 5.421, "c": 8.827}, "sites": [["Ca", "1a", 0, 0, 0], ["Y", "1a", 0, 0, 0.3664], ["Y", "1b", "1/3", "2/3", 0.5074], ["Y", "1b", "1/3", "2/3", 0.8799], ["Pt", "1c", "2/3", "1/3", 0.4394], ["Pt", "1c", "2/3", "1/3", 0.9394], ["Pt", "3d", 0.4977, 0.5023, 0.1908], ["Pt", "3d", 0.8356, 0.1644, 0.6875]], "relaxed_in": "r²SCAN", "starting_structure": "a calculated one from the Alexandria database"}, "ground_state": {"method": "r²SCAN", "program": "our DFT code", "energy_above_hull_meV_per_atom": 87, "magnetic_order": "none"}, "run_times": {"this_property": ["Our DFT code, r²SCAN single point with Bader charges (12 atoms, 450 k-points): 80 s on 4 vCPUs (Intel Xeon)."]}}